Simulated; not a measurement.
{"formula": "KHg2RuCl8", "space_group": "P-1", "property": "magnetic ground state among collinear orders", "method": {"name": "r²SCAN+rVV10", "program": "dft", "known_error": "On insulators without a U in our tests, it told rightly whether a magnet has a net moment or is an antiferromagnet in 124 of 135, missed measured ordered moments by 0.4 μB on average, and gave an order to 9 of 22 that really have none. Its competing phases and elements may have used any of our builds. Put on one zero, their energies agreed within 0.13 meV per atom in nine of ten, but about one magnetic run in fifty ended in another state."}, "notes": ["The moments are spins alone, and a site's is that within a sphere whose radius is about 0.4 of its atom's shortest bond. That holds only a third to three quarters of a 4d or 5d ion's spin.", "A label such as Cl2 counts that element's sites, in the structure's order.", "The values with spin–orbit coupling rest on a further run, with no atom moved and the spins started along c. All the others leave it out.", "Without a U, the gap in r²SCAN+rVV10 of a compound with moments on an open d shell can be several times too narrow.", "The magnetic orders were compared without spin–orbit coupling, which is strong on Ru, and can change which is lowest."], "caution": "Some of these results are doubtful; see the notes after them.", "structure": {"cell": {"a": 6.616, "b": 6.319, "c": 7.775, "alpha": 95.71, "beta": 91.88, "gamma": 91.17}, "sites": [["K", "1a", 0, 0, 0], ["Hg", "2i", 0.4846, 0.4807, 0.2419], ["Ru", "1g", 0, 0.5, 0.5], ["Cl", "2i", 0.1911, 0.7448, 0.6883], ["Cl", "2i", 0.1187, 0.6673, 0.2666], ["Cl", "2i", 0.2868, 0.2801, 0.4764], ["Cl", "2i", 0.4009, 0.234, 0.9485]], "relaxed_in": "r²SCAN+rVV10", "starting_structure": "a calculated one from the Alexandria database"}, "values": {"magnetic_order": "antiferromagnetic", "kind_of_order_is_decided_in_this_method": false, "net_moment_μB_per_formula_unit": 0.0, "site_moments_μB": {"Ru": [0.72, -0.72], "Cl2": [0.03, -0.03]}, "with_spin_orbit": {"sizes_of_spin_moments_μB": {"Ru": 0.72}}, "without_it_on_the_same_k_points": {"sizes_of_spin_moments_μB": {"Ru": 0.72}}, "list_of_orders": [{"order": "the ground state's order (spins opposed in none of the Ru–Ru pairs at 6.32 Å, all at 6.62 Å and all at 7.77 Å)", "energy_meV_per_magnetic_atom": -0.4}, {"order": "spins opposed in none of the Ru–Ru pairs at 6.32 Å, none at 6.62 Å and all at 7.77 Å", "energy_meV_per_magnetic_atom": -0.3}, {"order": "spins opposed in all of the Ru–Ru pairs at 6.32 Å, all at 6.62 Å and all at 7.77 Å", "energy_meV_per_magnetic_atom": -0.3}, {"order": "spins opposed in none of the Ru–Ru pairs at 6.32 Å, all at 6.62 Å and none at 7.77 Å", "energy_meV_per_magnetic_atom": -0.1}, {"order": "parallel spins", "energy_meV_per_magnetic_atom": 0}]}, "ground_state": {"method": "r²SCAN+rVV10", "program": "dft", "energy_above_hull_meV_per_atom": 18}, "notes_on_the_results": {"notes": ["By their coarse meshes of k-points, the list's energies can be several meV off.", "The lowest orders that were compared lie within 1 meV per magnetic atom of each other, so in this method the crystal would order only below about 10 K, if at all, unless other pairs of spins couple more strongly.", "The crystal's relaxation moved far from the starting structure.", "The magnetic order is undecided, since the lowest states are too close to rank with confidence. One of them has a net moment of 1.0 μB per formula unit, and the values are for another. Spins are parallel out to 6.32 Å, and opposed in all of the Ru–Ru pairs at 6.62 Å and in all at 7.77 Å. The spins form alternating (1 0 −1) layers, 5.1 Å apart. With its spins parallel, the net moment is 1.00 μB per formula unit, which counts the spin outside the spheres too.", "This is the lowest state found from 13 collinear starts. The list's distances and energies, per Ru, are from rougher runs with fewer k-points, on the structure relaxed from parallel spins. With the full k-points, and relaxed only where that promised a gain, this state lies 0.4 meV per Ru below parallel spins. Relaxing this order promised next to no gain, so its structure is the one to which the parallel start relaxed. The gap depends on the order: in r²SCAN+rVV10 and on the same k-points, another state, with a net moment of 1.0 μB per formula unit, has a gap that is 0.15 eV narrower. The list leaves out further states, from −0.1 up."]}}